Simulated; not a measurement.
{"formula": "YbP", "space_group": "Fm-3m", "property": "a calculation that gave no result", "of": "the elastic constants, and the bulk, shear and Young's moduli, in a hybrid", "method": {"name": "small strains in a hybrid, starting from the crystal as relaxed in PBE0", "program": "dft", "in_general": "The crystal is strained slightly along each independent direction, in the hybrid that relaxed it and its own magnetic order. Each cell's atoms are relaxed on a coarse k-mesh, and r²SCAN's change of stress on a fine one corrects for that, except in a magnetic or correlated insulator, or where a strain nearly closes r²SCAN's gap. The moduli are Hill's means at 0 K. The DFT code relaxes the crystal and each strained cell's atoms, and gives the stresses. Our own scripts combine them and fit the constants."}, "notes": ["Its times may leave out other runs that it had begun."], "structure": {"cell": {"a": 5.628}, "sites": [["Yb", "4a", 0, 0, 0], ["P", "4b", 0.5, 0.5, 0.5]], "relaxed_in": "PBE0", "starting_structure": "a calculated one from the Materials Project"}, "notes_on_the_results": {"notes": ["The electrons did not reach self-consistency."]}, "run_times": {"this_calculation": ["r²SCAN relaxation in a fixed cell for the elastic constants, 4 runs (4 atoms, 19×19×19 k-mesh, spin-polarised): from 2.7 min (4 steps) to 23 min (6 steps) on 16 vCPUs, summing to 49 min.", "r²SCAN relaxation in a fixed cell for the elastic constants, with its SCF unconverged, 8 runs (4 atoms, 19×19×19 k-mesh, spin-polarised): 5.7 to 15 min each on 16 vCPUs, summing to 83 min.", "Together these used 35 vCPU-hours."]}}